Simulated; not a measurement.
{"formula": "GaAsO4", "space_group": "I4_1md", "property": "phonon spectrum", "method": {"name": "harmonic phonons by finite displacements in r²SCAN", "program": "The DFT code for the forces and phonopy 4.13 for the interpolation, with our own scripts for the force constants and sums", "known_error": "In our tests of r²SCAN on insulators without moments, the highest optical frequency at Γ, without any longitudinal shift, was typically 1.3% from the measured one (91 crystals) and the entropy at 298 K 1.2% (62), with nine in ten within about 6 and 4%, but one soft polar mode was 30% too low."}, "notes": ["The force constants are from frozen waves at 4 distinct wavevectors, on a superlattice that is at least 10 Å across.", "The LO–TO splitting is from Born charges and ε∞ found by perturbation theory with r²SCAN.", "The sums over the modes are given whether or not the crystal survives to each temperature, and leave out anharmonicity and thermal expansion.", "An instability between the calculated wavevectors could be missed, as could a weak one to a uniform strain.", "The Debye temperature is that of a Debye spectrum with the same mean frequency, and can lie far from the usual one, which rests on the sound waves.", "The dispersion's lines are in the reciprocal axes of the conventional cell, and run from Γ up to the wave that doubles the primitive cell. A point with * is interpolated, which is least sure for the lowest branches, and can make a real mode imaginary. At ζ = 0 the longitudinal modes have their shift for that direction.", "Wavevectors q are in the reciprocal axes of the conventional cell.", "The remaining notes are on the crystal's structure and ground state.", "The gap in r²SCAN is typically 20 to 30% too narrow, by our tests."], "caution": "The crystal's structure or ground state is in some doubt; see the notes after the results.", "structure": {"cell": {"a": 6.282, "c": 5.801}, "sites": [["Ga", "4a", 0, 0, 0], ["As", "4a", 0, 0, 0.4821], ["O", "8b", 0, 0.1904, 0.7291], ["O", "8b", 0, 0.1931, 0.2603]], "relaxed_in": "r²SCAN", "starting_structure": "a calculated one from the Open Quantum Materials Database"}, "values": {"has_imaginary_modes": false, "highest_frequency_cm-1": 853, "optical_frequencies_at_gamma_cm-1": [146, 158, 158, 190, 190, 200, 259, 259, 296, 296, 297, 321, 357, 357, 380, 410, 452, 490, 496, 496, 505, 505, 568, 596, 621, 643, 643, 686, 695, 695, 740, 824, 853], "frequencies_at_zone_boundary_cm-1": {"q = (0, 0, 1)": [114, 114, 166, 166, 171, 171, 192, 192, 282, 282, 292, 292, 319, 319, 356, 356, 369, 369, 388, 388, 507, 507, 523, 523, 550, 550, 626, 626, 675, 675, 703, 703, 735, 735, 835, 835], "q = (1/2, 0, 1/2)": [122, 127, 146, 172, 198, 202, 225, 229, 249, 269, 285, 289, 311, 313, 330, 334, 345, 369, 374, 401, 440, 515, 528, 551, 567, 582, 614, 628, 633, 683, 695, 703, 733, 780, 833, 843], "q = (1/2, 1/2, 0)": [150, 150, 165, 165, 168, 168, 205, 205, 233, 233, 285, 285, 325, 325, 336, 336, 393, 393, 405, 405, 478, 478, 498, 498, 570, 570, 630, 630, 653, 653, 695, 695, 765, 765, 843, 843]}, "dispersion_cm-1": {"(ζ, 0, 0)": {"ζ = 0": [0, 0, 0, 146, 158, 158, 190, 200, 217, 259, 295, 296, 297, 321, 357, 357, 380, 410, 450, 452, 490, 496, 502, 505, 529, 568, 596, 621, 643, 647, 686, 695, 740, 804, 824, 853], "ζ = 1/2*": [71, 112, 165, 168, 171, 182, 183, 216, 217, 264, 266, 297, 317, 323, 336, 363, 383, 397, 407, 409, 487, 489, 504, 517, 541, 587, 602, 636, 656, 661, 695, 702, 729, 782, 835, 846], "ζ = 1": [114, 114, 166, 166, 171, 171, 192, 192, 282, 282, 292, 292, 319, 319, 356, 356, 369, 369, 388, 388, 507, 507, 523, 523, 550, 550, 626, 626, 675, 675, 703, 703, 735, 735, 835, 835]}, "(ζ, ζ, 0)": {"ζ = 0": [0, 0, 0, 146, 158, 158, 190, 200, 217, 259, 295, 296, 297, 321, 357, 357, 380, 410, 450, 452, 490, 496, 502, 505, 529, 568, 596, 621, 643, 647, 686, 695, 740, 804, 824, 853], "ζ = 1/4*": [81, 110, 121, 163, 165, 183, 185, 190, 202, 263, 289, 297, 312, 324, 342, 344, 389, 409, 424, 427, 477, 490, 496, 502, 538, 595, 614, 627, 644, 648, 679, 710, 737, 793, 833, 849], "ζ = 1/2": [150, 150, 165, 165, 168, 168, 205, 205, 233, 233, 285, 285, 325, 325, 336, 336, 393, 393, 405, 405, 478, 478, 498, 498, 570, 570, 630, 630, 653, 653, 695, 695, 765, 765, 843, 843]}, "(0, 0, ζ)": {"ζ = 0": [0, 0, 0, 146, 158, 158, 190, 190, 200, 259, 259, 296, 296, 297, 321, 357, 357, 400, 410, 452, 496, 496, 505, 505, 545, 596, 621, 643, 643, 674, 695, 695, 740, 751, 836, 853], "ζ = 1/2*": [115, 115, 133, 133, 203, 230, 230, 244, 261, 261, 279, 295, 295, 299, 310, 332, 338, 349, 349, 431, 509, 509, 548, 548, 549, 582, 615, 615, 652, 675, 693, 693, 740, 748, 842, 847], "ζ = 1": [114, 114, 166, 166, 171, 171, 192, 192, 282, 282, 292, 292, 319, 319, 356, 356, 369, 369, 388, 388, 507, 507, 523, 523, 550, 550, 626, 626, 675, 675, 703, 703, 735, 735, 835, 835]}}, "density_of_states": {"bin_width_cm-1": 50, "percent_of_modes": [0, 1, 6, 10, 7, 9, 10, 9, 3, 4, 7, 5, 7, 7, 5, 3, 5, 0]}, "mean_frequency_cm-1": 433, "mean_frequency_by_element_cm-1": {"Ga": 249, "As": 296, "O": 513}, "debye_temperature_of_the_mean_frequency_K": 830, "widest_gap_cm-1": 20, "branch_groups": [{"branches": 32, "range_cm-1": [0, 712], "kinetic_energy_percent": {"O": 63, "Ga": 19, "As": 18}}, {"branches": 2, "range_cm-1": [728, 804], "kinetic_energy_percent": {"O": 93}}, {"branches": 2, "range_cm-1": [824, 853], "kinetic_energy_percent": {"O": 96}}], "zero_point_energy_meV_per_atom": 80.4, "vibrational_free_energy_meV_per_atom": {"50 K": 80, "100 K": 80, "200 K": 74, "298 K": 62, "600 K": -8, "1000 K": -155}, "vibrational_entropy_J_per_K_mol_atoms": {"50 K": 0.4, "100 K": 2.6, "200 K": 8.8, "298 K": 14.8, "600 K": 29.0, "1000 K": 40.9}, "isochoric_heat_capacity_J_per_K_mol_atoms": {"50 K": 1.3, "100 K": 5.5, "200 K": 12.8, "298 K": 17.3, "600 K": 22.5, "1000 K": 24.0}, "isochoric_specific_heat_at_298_K_J_per_g_K": 0.498, "mean_on_site_force_constant_N_per_m": {"Ga": 317, "As": 508, "O": 284}, "rms_displacement_along_one_axis_at_298_K_Å": {"Ga": 0.059, "As": 0.055, "O": 0.067}, "rms_displacement_along_one_axis_at_0_K_Å": {"Ga": 0.035, "As": 0.032, "O": 0.05}, "rms_displacement_by_axis_at_298_K_Å": {"Ga": {"c": 0.049, "perpendicular to c": 0.063}, "As": {"c": 0.045, "perpendicular to c": 0.059}, "O": {"c": 0.057, "perpendicular to c": 0.072}}}, "measured": ["Measured on GaAsO4 (P3121): heat capacity 118.26 J/(mol K) (298 K).", "Measured on GaAsO4 (P3121): heat capacity 118.26 J/(mol K), or 19.71 J/(K·mol of atoms) (298 K)."], "ground_state": {"method": "r²SCAN", "program": "dft", "energy_above_hull_meV_per_atom": 54, "magnetic_order": "none"}, "notes_on_the_results": {"notes": ["The optical frequencies at Γ are without the shift of the longitudinal modes, which takes none above the highest.", "The zone's boundary is listed only where a wave doubles the cell. The softest mode there has 46% of its kinetic energy on Ga and 45% on As, and moves the atoms mostly perpendicular to c.", "The remaining notes are on the crystal's structure and ground state.", "The crystal lies 54 meV per atom above another structure of this formula, a measured one (COD 1518033) in space group P3_121."]}, "run_times": {"this_property": ["r²SCAN single point, 13 runs (12 atoms, 6×6×6 k-mesh): 15 to 29 s each on 4 vCPUs, summing to 4.2 min.", "r²SCAN single point, 37 runs (24 atoms, 108 k-points): 10 to 33 s each on 16 vCPUs, summing to 8.6 min.", "r²SCAN DFPT permittivity and Born charges with their ground state (12 atoms, 192 k-points, further k-points of its own for the field's response): 21 s on 16 vCPUs (AMD EPYC).", "phonopy, phonon spectrum and thermal properties from given force constants (12 atoms): 3 s on 4 vCPUs (AMD EPYC).", "phonopy, phonon density of states from given force constants (12 atoms): 2 s on 4 vCPUs (AMD EPYC).", "phonopy, phonon dispersion from given force constants (12 atoms): 2 s on 4 vCPUs (AMD EPYC).", "Together these used 2.7 vCPU-hours."]}}